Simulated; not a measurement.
{"series": "Ions by the loss of Et from GeHₙEt2, in the gas", "what_changes": "the number of H ligands, n", "about": "These values are gathered from the members' own records, and the series may have further members that aren't given here. A pair of members is compared in the methods that have both. The methods disagree on it if two put it in opposite orders, each by more than any stated margin, and it's otherwise too close to tell if one is within that margin. Signs are counted likewise. A percentage is null where the mean size is within the margin. Agreement between methods doesn't show that they're right.", "quantities": [{"quantity": "the threshold at 0 K of dissociative attachment, with the electron on what is lost, in eV", "methods_and_checks": ["A threshold is the least energy that an electron has to bring for the parts at rest, with no barrier or resonance calculated, and a negative one means that the step gives out energy. Single points in PySCF, in a triple-zeta basis with diffuse functions (quadruple zeta for CCSD(T)), on ωB97X-D3(BJ) structures, with a shared spin–orbit shift and, unless the value is vertical, zero-point energy. A member may never have been made. Each ion has the lowest form that any start reached. Other isomers weren't searched for, and may lie lower. Thresholds of attachment aren't checked against measurements."], "members": [{"member": "e⁻ + GeEt2 → GeEt + C2H5⁻", "ωB97M-V": 2.78, "PBE0-D3(BJ)": 2.85, "r²SCAN-D4": 2.77, "B2GP-PLYP-D3(BJ)": 2.86, "CCSD(T)": 2.81}, {"member": "e⁻ + GeHEt2 → GeHEt + C2H5⁻", "ωB97M-V": 2.14, "PBE0-D3(BJ)": 2.39, "r²SCAN-D4": 2.39, "B2GP-PLYP-D3(BJ)": 2.31, "CCSD(T)": 2.22}, {"member": "e⁻ + GeH2Et2 → GeH2Et + C2H5⁻", "ωB97M-V": 3.41, "PBE0-D3(BJ)": 3.46, "r²SCAN-D4": 3.34, "B2GP-PLYP-D3(BJ)": 3.51, "CCSD(T)": 3.47}], "agreement": {"margin": 0.05, "all methods": {"on_each_member's_sign": {"agree": 3, "disagree": 0}, "on_each_pair's_order": {"agree": 3, "disagree": 0}}, "PBE0-D3(BJ) against ωB97M-V": {"on_each_member's_sign": {"agree": 3, "disagree": 0}, "on_each_pair's_order": {"agree": 3, "disagree": 0}, "mean_difference": 0.123, "mean_absolute_difference_as_percent_of_the_mean_size": 4.4, "mean_absolute_difference_in_changes_between_members_as_percent_of_their_mean_size": 15.7}, "r²SCAN-D4 against ωB97M-V": {"on_each_member's_sign": {"agree": 3, "disagree": 0}, "on_each_pair's_order": {"agree": 3, "disagree": 0}, "mean_difference": 0.0567, "mean_absolute_difference_as_percent_of_the_mean_size": 4.0, "mean_absolute_difference_in_changes_between_members_as_percent_of_their_mean_size": 25.2}, "B2GP-PLYP-D3(BJ) against ωB97M-V": {"on_each_member's_sign": {"agree": 3, "disagree": 0}, "on_each_pair's_order": {"agree": 3, "disagree": 0}, "mean_difference": 0.117, "mean_absolute_difference_as_percent_of_the_mean_size": 4.2, "mean_absolute_difference_in_changes_between_members_as_percent_of_their_mean_size": 7.1}, "CCSD(T) against ωB97M-V": {"on_each_member's_sign": {"agree": 3, "disagree": 0}, "on_each_pair's_order": {"agree": 3, "disagree": 0}, "mean_difference": 0.0567, "mean_absolute_difference_as_percent_of_the_mean_size": 2.0, "mean_absolute_difference_in_changes_between_members_as_percent_of_their_mean_size": 3.9}}}, {"quantity": "the threshold at 0 K of dissociative ionisation, in eV", "methods_and_checks": ["A threshold is the least energy that an electron has to bring for the parts at rest, with no barrier or resonance calculated, and a negative one means that the step gives out energy. Single points in PySCF, in a triple-zeta basis with diffuse functions (quadruple zeta for CCSD(T)), on ωB97X-D3(BJ) structures, with a shared spin–orbit shift and, unless the value is vertical, zero-point energy. A member may never have been made. Each ion has the lowest form that any start reached. Other isomers weren't searched for, and may lie lower. The check that follows covers only the members that are marked as within it. On 16 measured thresholds of dissociative ionisation (of halomethanes, three hydrides and three carbonyls), ωB97M-V is off by a mean of 0.25 eV (2.1%), which passes the limit of 3% that was set beforehand, as do its trends."], "members": [{"member": "e⁻ + GeEt2 → GeEt⁺ + C2H5 + 2 e⁻", "ωB97M-V": 9.28, "PBE0-D3(BJ)": 9.28, "r²SCAN-D4": 9.22, "B2GP-PLYP-D3(BJ)": 9.34, "CCSD(T)": 9.46}, {"member": "e⁻ + GeHEt2 → GeHEt⁺ + C2H5 + 2 e⁻", "ωB97M-V": 10.06, "PBE0-D3(BJ)": 10.06, "r²SCAN-D4": 9.99, "B2GP-PLYP-D3(BJ)": 10.09, "CCSD(T)": 10.26}, {"member": "e⁻ + GeH2Et2 → GeH2Et⁺ + C2H5 + 2 e⁻", "ωB97M-V": 10.29, "PBE0-D3(BJ)": 10.26, "r²SCAN-D4": 10.21, "B2GP-PLYP-D3(BJ)": 10.29, "CCSD(T)": 10.45}], "agreement": {"margin": 0.05, "all methods": {"on_each_member's_sign": {"agree": 3, "disagree": 0}, "on_each_pair's_order": {"agree": 3, "disagree": 0}}, "PBE0-D3(BJ) against ωB97M-V": {"on_each_member's_sign": {"agree": 3, "disagree": 0}, "on_each_pair's_order": {"agree": 3, "disagree": 0}, "mean_difference": -0.01, "mean_absolute_difference_as_percent_of_the_mean_size": 0.1, "mean_absolute_difference_in_changes_between_members_as_percent_of_their_mean_size": 3.0}, "r²SCAN-D4 against ωB97M-V": {"on_each_member's_sign": {"agree": 3, "disagree": 0}, "on_each_pair's_order": {"agree": 3, "disagree": 0}, "mean_difference": -0.07, "mean_absolute_difference_as_percent_of_the_mean_size": 0.7, "mean_absolute_difference_in_changes_between_members_as_percent_of_their_mean_size": 2.0}, "B2GP-PLYP-D3(BJ) against ωB97M-V": {"on_each_member's_sign": {"agree": 3, "disagree": 0}, "on_each_pair's_order": {"agree": 3, "disagree": 0}, "mean_difference": 0.03, "mean_absolute_difference_as_percent_of_the_mean_size": 0.3, "mean_absolute_difference_in_changes_between_members_as_percent_of_their_mean_size": 5.9}, "CCSD(T) against ωB97M-V": {"on_each_member's_sign": {"agree": 3, "disagree": 0}, "on_each_pair's_order": {"agree": 3, "disagree": 0}, "mean_difference": 0.18, "mean_absolute_difference_as_percent_of_the_mean_size": 1.8, "mean_absolute_difference_in_changes_between_members_as_percent_of_their_mean_size": 4.0}}}, {"quantity": "the threshold at 0 K of dissociative attachment, with the electron on what remains, in eV", "methods_and_checks": ["A threshold is the least energy that an electron has to bring for the parts at rest, with no barrier or resonance calculated, and a negative one means that the step gives out energy. Single points in PySCF, in a triple-zeta basis with diffuse functions (quadruple zeta for CCSD(T)), on ωB97X-D3(BJ) structures, with a shared spin–orbit shift and, unless the value is vertical, zero-point energy. A member may never have been made. Each ion has the lowest form that any start reached. Other isomers weren't searched for, and may lie lower. Thresholds of attachment aren't checked against measurements."], "members": [{"member": "e⁻ + GeEt2 → GeEt⁻ + C2H5", "ωB97M-V": 1.78, "PBE0-D3(BJ)": 1.56, "r²SCAN-D4": 1.3, "B2GP-PLYP-D3(BJ)": 1.72, "CCSD(T)": 1.7}, {"member": "e⁻ + GeHEt2 → GeHEt⁻ + C2H5", "ωB97M-V": 1.14, "PBE0-D3(BJ)": 1.12, "r²SCAN-D4": 0.94, "B2GP-PLYP-D3(BJ)": 1.19, "CCSD(T)": 1.16}, {"member": "e⁻ + GeH2Et2 → GeH2Et⁻ + C2H5", "ωB97M-V": 1.69, "PBE0-D3(BJ)": 1.68, "r²SCAN-D4": 1.49, "B2GP-PLYP-D3(BJ)": 1.78, "CCSD(T)": 1.77}], "agreement": {"margin": 0.05, "all methods": {"on_each_member's_sign": {"agree": 3, "disagree": 0}, "on_each_pair's_order": {"agree": 2, "disagree": 1}}, "PBE0-D3(BJ) against ωB97M-V": {"on_each_member's_sign": {"agree": 3, "disagree": 0}, "on_each_pair's_order": {"agree": 2, "disagree": 1}, "mean_difference": -0.0833, "mean_absolute_difference_as_percent_of_the_mean_size": 5.4, "mean_absolute_difference_in_changes_between_members_as_percent_of_their_mean_size": 32.8}, "r²SCAN-D4 against ωB97M-V": {"on_each_member's_sign": {"agree": 3, "disagree": 0}, "on_each_pair's_order": {"agree": 2, "disagree": 1}, "mean_difference": -0.293, "mean_absolute_difference_as_percent_of_the_mean_size": 19.1, "mean_absolute_difference_in_changes_between_members_as_percent_of_their_mean_size": 43.7}, "B2GP-PLYP-D3(BJ) against ωB97M-V": {"on_each_member's_sign": {"agree": 3, "disagree": 0}, "on_each_pair's_order": {"agree": 2, "disagree": 1}, "mean_difference": 0.0267, "mean_absolute_difference_as_percent_of_the_mean_size": 4.3, "mean_absolute_difference_in_changes_between_members_as_percent_of_their_mean_size": 23.4}, "CCSD(T) against ωB97M-V": {"on_each_member's_sign": {"agree": 3, "disagree": 0}, "on_each_pair's_order": {"agree": 2, "disagree": 1}, "mean_difference": 0.00667, "mean_absolute_difference_as_percent_of_the_mean_size": 3.9, "mean_absolute_difference_in_changes_between_members_as_percent_of_their_mean_size": 25.0}}}]}